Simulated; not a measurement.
{"formula": "CuFeIO6", "space_group": "Pc", "property": "magnetic ground state among collinear orders", "method": {"name": "r²SCAN", "program": "dft", "known_error": "On insulators without a U in our tests, it told rightly whether a magnet has a net moment or is an antiferromagnet in 124 of 135, missed measured ordered moments by 0.4 μB on average, and gave an order to 9 of 22 that really have none. Its competing phases and elements may have used any of our builds. Put on one zero, their energies agreed within 0.13 meV per atom in nine of ten, but about one magnetic run in fifty ended in another state."}, "notes": ["The moments are spins alone, and a site's is that within a sphere whose radius is about 0.4 of its atom's shortest bond.", "A label such as O5 counts that element's sites, in the structure's order.", "The values with spin–orbit coupling rest on a further run, with no atom moved and the spins started along c. All the others leave it out."], "caution": "Some of these results are doubtful; see the notes after them.", "values": {"magnetic_order": "antiferromagnetic", "kind_of_order_is_decided_in_this_method": true, "net_moment_μB_per_formula_unit": 0.0, "site_moments_μB": {"Cu": [0.67, -0.67], "Fe": [3.84, -3.84], "O5": [0.06, -0.06], "O2": [0.12, -0.12], "O4": [0.07, -0.07], "O3": [0.1, -0.1]}, "with_spin_orbit": {"sizes_of_spin_moments_μB": {"Cu": 0.67, "Fe": 3.84}}, "without_it_on_the_same_k_points": {"sizes_of_spin_moments_μB": {"Cu": 0.67, "Fe": 3.84}}, "list_of_orders_from_another_structure_or_filling": [{"order": "spins opposed in none of the Cu–Fe pairs at 2.93 Å, half at 3.65 Å and all of the Cu–Cu pairs at 4.67 Å", "energy_meV_per_magnetic_atom": -48}, {"order": "spins opposed in none of the Cu–Fe pairs at 2.93 Å, half at 3.65 Å and half of the Cu–Cu pairs at 4.67 Å", "energy_meV_per_magnetic_atom": -30}, {"order": "spins opposed in none of the Cu–Fe pairs at 2.93 Å, all at 3.65 Å and none of the Cu–Cu pairs at 4.67 Å", "energy_meV_per_magnetic_atom": -30}, {"order": "Cu opposed to Fe (spins opposed in all of the Cu–Fe pairs at 2.93 Å, all at 3.65 Å and none of the Cu–Cu pairs at 4.67 Å)", "energy_meV_per_magnetic_atom": -23}, {"order": "the ground state's order (spins opposed in all of the Cu–Fe pairs at 2.93 Å, half at 3.65 Å and half of the Cu–Cu pairs at 4.67 Å)", "energy_meV_per_magnetic_atom": -19.5}, {"order": "parallel spins", "energy_meV_per_magnetic_atom": 0}]}, "structure": {"cell": {"a": 4.628, "b": 4.621, "c": 10.051, "beta": 115.57}, "sites": [["Cu", "2a", 0, 0.2395, 0], ["Fe", "2a", 0.3345, 0.265, 0.3287], ["I", "2a", 0.6729, 0.2383, 0.666], ["O", "2a", 0.0213, 0.4251, 0.8263], ["O", "2a", 0.3331, 0.0559, 0.506], ["O", "2a", 0.3922, 0.4795, 0.1738], ["O", "2a", 0.6296, 0.0315, 0.8158], ["O", "2a", 0.7087, 0.4381, 0.5085], ["O", "2a", 0.9711, 0.0532, 0.1666]], "relaxed_in": "r²SCAN", "starting_structure": "a calculated one from the Alexandria database"}, "ground_state": {"method": "r²SCAN", "program": "dft", "energy_above_hull_meV_per_atom": 19}, "notes_on_the_results": {"notes": ["By their coarse meshes of k-points, the list's energies can be several meV off.", "The runs in the list of orders had another structure, spin state or filling of the orbitals than the ground state, so their energies don't measure the coupling of its spins.", "The crystal's relaxation began in space group P4_2nm with 18 atoms in the primitive cell, and didn't keep that symmetry.", "Spins are opposed in all of the Cu–Fe pairs at 2.99 Å and in all at 3.59 Å.", "This is the lowest state found from 15 collinear starts. The list's distances and energies, per Cu or Fe atom, are from rougher runs with fewer k-points, on the structure to which parallel spins first relaxed. With the two compared states relaxed and with the full k-points, this state lies 44 meV per Cu or Fe atom below parallel spins. The order that is lowest in the list was relaxed too, and ended clearly higher. The list leaves out further states, from −22 up. In the list, the states at −23 and 0 are metals.", "This order ends lower than in the list, after a relaxation that strains the crystal by up to 2.2% and shifts atoms by up to 0.15 Å.", "Parallel spins gain 32 meV per Cu or Fe atom by a distortion that changes the crystal's symmetry, to which an opposed order led, and the comparison allows for that.", "Without a U, the gap in r²SCAN of a compound with moments on an open d shell can be several times too narrow."]}}